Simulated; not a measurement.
{"formula": "MnF4", "space_group": "I4_1/a", "property": "surface energy and band edges", "of": {"face": "(2 1 1)", "termination": "F, with F at 0.12 Å and 3 F at 0.31 Å beneath it as cut"}, "method": {"name": "r²SCAN+U (U = 1.7 eV on Mn) on a slab, with HSE06 for the band edges that are marked so", "program": "dft", "known_error": "Magnets with a gap are untested, and on ten faces of other crystals ionisation energies were on average 0.8 eV too low in r²SCAN and 0.4 eV off in HSE06, and up to 1.7 and 1.1 too low. No slab in those tests had a U."}, "notes": ["The slab was started in the crystal's magnetic order, and no other was tried at the face.", "The band edges are the crystal's own, and leave out the face's states in the gap.", "The moments are sizes, for each element's outermost atoms, however deep those lie. Each is within a sphere whose radius is about 0.4 of its atom's shortest bond, so a change in that bond at the face changes the value by that alone.", "The cut breaks 5.1 Mn–F (1.86 to 1.94 Å) bonds per nm², for the two new faces together.", "With a U, the d or f electrons at a face may have several states, and no other was sought.", "The slab is bare and stoichiometric. A learned potential (PET-OMat) chose its cut and starting positions, from which r²SCAN+U relaxed it, with its middle held. A reconstruction may have been missed.", "The remaining notes are on the crystal's structure and ground state.", "In our tests on five chlorides and bromides, the gap in r²SCAN with a U was up to 1.5 eV too narrow. We have tested no fluoride, whose gap may be several eV too narrow.", "r²SCAN+U can choose the wrong magnetic order, or give one to a crystal that really has none."], "caution": "Some of these results are doubtful; see the notes after them.", "structure": {"origin_choice": 2, "cell": {"a": 12.611, "c": 6.061}, "sites": [["Mn", "16f", 0.1203, 0.12, 0.2634], ["F", "16f", 0.0254, 0.3822, 0.2194], ["F", "16f", 0.0296, 0.3612, 0.7993], ["F", "16f", 0.1128, 0.0206, 0.4535], ["F", "16f", 0.1308, 0.017, 0.0264]], "relaxed_in": "r²SCAN+U (U = 1.7 eV on Mn)", "starting_structure": "a calculated one from the Materials Project", "slab": {"atoms": 200, "thickness_A": 20.6, "surface_cell": {"a": 9.42, "b": 12.73, "gamma": 103.3}}}, "values": {"surface_energy_J_per_m2": 0.33, "ionisation_energy_eV": 10.23, "electron_affinity_eV": 7.68, "ionisation_energy_hse06_eV": 11.52, "electron_affinity_hse06_eV": 7.34, "gap_at_face_eV": 1.6, "filled_surface_states_above_valence_top_eV": 0.46, "empty_surface_states_below_conduction_bottom_eV": 0.5, "tensile_surface_stress_averaged_over_directions_N_per_m": -0.4, "outer_atoms_move_out_from_slab_middle_A": {"F": 0.18}, "moment_within_spheres_of_topmost_atoms_μB": {"Mn": 2.34}, "their_moment_within_spheres_in_the_crystal_μB": {"Mn": 2.36}}, "ground_state": {"method": "r²SCAN+U", "program": "dft", "energy_above_hull_meV_per_atom": 0, "magnetic_order": "antiferromagnetic", "kind_of_order_is_decided_in_this_method": false}, "notes_on_the_results": {"notes": ["Relaxing forms new Mn–F bonds of 1.90 Å in place of severed ones.", "It moves F atoms by up to 1.6 Å, so the values are of a face that has rearranged, and may no longer end as it was cut.", "The remaining notes are on the crystal's structure and ground state.", "The magnetic order is undecided, since the lowest states are too close to rank with confidence.", "The gap depends on the order: in r²SCAN+U and on the same k-points, another state, with a net moment of 3.0 μB per formula unit, has a gap that is 0.26 eV narrower."]}, "run_times": {"this_property": ["The learned potential PET-OMat, first guess at the structure, which DFT may not use (40 atoms): 12 s on 4 vCPUs (AMD EPYC).", "The learned potential PET-OMat, screening and relaxations of candidate slabs, 5 runs: from 13 s (at most 96 atoms) to 22 min (at most 200 atoms, 12 faces) on 16 vCPUs (AMD EPYC), summing to 37 min.", "r²SCAN+U relaxation in a fixed cell, 6 runs (spin-polarised, cell with vacuum): from 90 s (80 atoms, 4 k-points, 6 steps) to 8.8 min (200 atoms, 4 k-points, 6 steps) on 16 vCPUs (AMD EPYC), summing to 25 min.", "r²SCAN+U single point, 13 runs (spin-polarised): from 39 s (40 atoms, 36 k-points) to 6.8 min (200 atoms, 6 k-points, cell with vacuum) on 16 vCPUs (AMD EPYC), summing to 29 min.", "r²SCAN+U single point with band energies, 4 runs (spin-polarised): from 19 s (40 atoms, 24 k-points, bands at 1 k-point) to 14 min (200 atoms, 6 k-points, bands at 14 k-points, cell with vacuum) on 16 vCPUs (AMD EPYC), summing to 26 min.", "HSE06 single point with band energies (40 atoms, 24 k-points, bands at 1 k-point, spin-polarised): 75 s on 32 vCPUs (AMD EPYC).", "HSE06 single point, 3 runs (spin-polarised, cell with vacuum): from 3.2 min to 4.3 min (both of those: 80 atoms, 4 k-points) on 16 vCPUs (AMD EPYC), summing to 11 min.", "Together these used 35 vCPU-hours.", "These runs were for 3 cuts of its faces together."]}}